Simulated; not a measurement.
{"formula": "NiSnPoO", "space_group": "P4/nmm", "property": "relaxed structure and formation energy", "method": {"name": "r²SCAN+rVV10", "program": "our DFT code", "known_error": "On layered crystals in our tests, it missed measured formation enthalpies by 0.08 eV per atom and volumes by 1.9% on average."}, "notes": ["DFT took every step of the relaxation. No distortion of lower symmetry was looked for, except any that an order of spins or orbitals brings, so the crystal may be unstable against one.", "The values with spin–orbit coupling rest on a further run, with no atom moved. All the others leave it out. In our tests on six compounds, our DFT code and VASP differed by 0.01 eV per atom on average in the coupling's effect on the formation energy.", "The hull is built from a list of measured and predicted phases of these elements, in the same method. Most of those were relaxed by a learned potential and then loosely by DFT, which in a few left the potential's cell as it was.", "In our tests the cohesive energies of 22 transition metals missed by 0.4 eV per atom on average, and a compound carries its elements' errors in proportion.", "Without spin–orbit coupling, which lowers free atoms of Tl, Pb, Bi and Po, the cohesive energy is too high.", "The density takes Po's mass number as 209.", "The states at the Fermi level are averaged over about 0.1 eV.", "Our list of phases has no other structure of this formula, so none was compared.", "Nearly all the compounds of Po from which the hull is built are copies of like elements' compounds, so a missing competing phase is likelier than usual.", "Polonium has no stable isotope, so this crystal is radioactive."], "values": {"formation_energy_eV_per_atom": -0.557, "energy_above_hull_meV_per_atom": 275, "cohesive_energy_eV_per_atom": 3.97, "band_gap_eV": 0.0, "states_at_fermi_level_per_eV_per_atom": 0.32, "unenhanced_sommerfeld_coefficient_mJ_per_K2_per_mol_of_atoms": 0.75, "density_g_per_cm3": 7.16, "volume_Å3_per_atom": 23.34, "magnetic_order": "none", "formation_energy_with_spin_orbit_eV_per_atom": -0.519, "band_gap_with_spin_orbit_eV": 0.0, "states_at_fermi_level_with_spin_orbit_per_eV_per_atom": 0.42, "dimensions_of_bonding": 2, "is_polar": false, "nearest_neighbours_Å": {"Sn–O": 2.18, "Ni–Po": 2.53}, "neighbours": {"Ni": "5 Po (1 at 2.53 and 4 at 2.80 Å) and 4 Ni at 2.90 Å", "Sn": "4 O at 2.18 Å [SnO₄, all to one side, with angles of 72 and 112°]", "Po": "5 Ni (1 at 2.53 and 4 at 2.80 Å)", "O": "4 Sn at 2.18 Å [OSn₄ tetrahedron]"}, "shortest_distances_of_other_pairs_Å": {"Sn–Sn": 3.53, "Po–Po": 3.6}, "lowest_mixture_of_other_formulas": [{"formula": "SnO2", "space_group": "P4_2/mnm", "share_of_atoms": 0.375, "formation_energy_eV_per_atom": -1.953, "structure_is_from": "the Materials Project"}, {"formula": "NiPo2", "space_group": "P-3m1", "share_of_atoms": 0.3, "formation_energy_eV_per_atom": -0.091, "structure_is_by_analogy": true}, {"formula": "Ni6Sn5", "space_group": "C2/c", "share_of_atoms": 0.275, "formation_energy_eV_per_atom": -0.258, "structure_is_from": "our own calculations"}, {"formula": "Po", "space_group": "P3_221", "share_of_atoms": 0.05, "formation_energy_eV_per_atom": -0.024, "lies_below_the_elements_reference": true, "structure_is_by_analogy": true}], "energy_above_that_mixture_meV_per_atom": 275}, "structure": {"origin_choice": 2, "cell": {"a": 3.6, "c": 14.406}, "sites": [["Ni", "2c", 0.25, 0.25, 0.4521], ["Sn", "2c", 0.25, 0.25, 0.9152], ["Po", "2c", 0.25, 0.25, 0.628], ["O", "2a", 0.75, 0.25, 0]], "relaxed_in": "r²SCAN+rVV10", "before_relaxation": {"source": "a guess, made by putting other elements into another crystal's structure, with its cell estimated from like compounds, by learned potentials and a fit to DFT's volumes", "space_group": "P4/nmm", "origin_choice": 2, "cell": {"a": 3.657, "c": 14.381}, "sites": [["Ni", "2c", 0.25, 0.25, 0.4289], ["Sn", "2c", 0.25, 0.25, 0.9105], ["Po", "2c", 0.25, 0.25, 0.6159], ["O", "2a", 0.75, 0.25, 0]]}}, "notes_on_the_results": {"notes": ["Through its 4 O, Sn shares edges with 4 Sn, and corners with 4 Sn (Sn–O–Sn 112°). That count leaves out Ni and Po.", "The strongest bonds, judged by their lengths, form layers, and the shortest contact between those is Sn–Po at 4.14 Å.", "The formation energy is relative to ferromagnetic fcc Ni, grey Sn, simple cubic Po and O₂ molecules.", "No lower state came from starting with parallel or opposed spins."]}, "run_times": {"relaxation_and_ground_state": ["Our DFT code, r²SCAN+rVV10 single point, 6 runs (8 atoms): from 28 s (256 k-points, light settings) to 3.4 min (256 k-points, spin-polarised, light settings) on 4 vCPUs (Intel Xeon), summing to 11 min.", "Our DFT code, r²SCAN+rVV10 single point, 3 runs (16 atoms, 128 k-points, spin-polarised, light settings): 63 s to 1.9 min each on 16 vCPUs (Intel Xeon), summing to 4.0 min.", "Our DFT code, r²SCAN+rVV10 relaxation, 2 runs (8 atoms): 1.8 min (196 k-points, 16 steps) and 2.2 min (484 k-points, 15 steps) on 16 vCPUs (Intel Xeon).", "Our DFT code, r²SCAN+rVV10 single point with band energies (8 atoms, 256 k-points, bands at 141 k-points): 23 s on 16 vCPUs (Intel Xeon).", "Our DFT code, r²SCAN+rVV10 single point with density of states (8 atoms, 98 k-points, 784-point k-mesh for the density of states): 56 s on 4 vCPUs (Intel Xeon).", "Our DFT code, r²SCAN+rVV10+SOC single point with density of states (8 atoms, 98 k-points, 784-point k-mesh for the density of states): 1.7 min on 16 vCPUs (Intel Xeon).", "Together these used 3.5 vCPU-hours."]}}